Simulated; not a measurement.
{"reaction": "LaCp2(tBu) → LaCp2 + tBu", "what": "Loss of tBu from (tert-butyl)bis(cyclopentadienyl)lanthanum as a radical, in the gas", "ligands": {"Cp": "cyclopentadienyl", "tBu": "tert-butyl"}, "about": "Each species is calculated as one uncharged molecule in vacuum, in its lowest form found, whatever its form in a real solid, liquid or vapour. Molecules are chosen to fill series, and some have never been made.", "series": ["Loss of tBu from MCp2(tBu) as a radical, in the gas", "Loss of X from LaCp2X as a radical, in the gas", "Loss of tBu from La(tBu)Z2 as a radical, in the gas"], "method": {"program": "The DFT code, in Gaussian basis sets, with all electrons and scalar relativity (X2C).", "structures": "Shapes, conformers and spins were searched with the learned potential OrbMol-v2. The lowest few of each spin were then relaxed in PBE0-D3(BJ), which also gave the harmonic vibrations. That used x2c-TZVPPall on C and H, and the energies' basis on other atoms.", "energies": "Single points on those structures, each with a search for lower electronic states, in x2c-TZVPPall (quadruple zeta from K on) with added diffuse functions, and with no counterpoise correction. Open shells are unrestricted, and so is a singlet where that lowers it. Each species has the spin that is lowest in ωB97M-V, which is the main method. ωB97M(2) is a double hybrid. Its second-order term can fail badly for a partly filled d shell, above all in the first row.", "CCSD(T)": "On restricted Hartree–Fock orbitals, in x2c-TZVPPall, plus MP2's change on going to x2c-QZVPPall with added diffuse functions. Hf to Hg instead have cc-pwCVTZ-PP and cc-pwCVQZ-PP, with core potentials. The valence is correlated, with any shells just under it, and the rest is frozen. It isn't extrapolated to a complete basis.", "thermal_terms": "An ideal gas at 1 bar, of rigid rotors with PBE0-D3(BJ)'s unscaled harmonic vibrations. The entropy of modes under about 100 cm⁻¹ is damped by Grimme's formula. Only one conformer counts, so entropies and free energies of floppy molecules are rough. All the methods share these terms, and the spin–orbit shift.", "charges_and_bond_orders": "Intrinsic charges and spin populations come from the DFT code's own form of intrinsic atomic orbitals, and bond orders are Wiberg–Mayer indices in similar orbitals.", "spin_orbit_coupling": "Its shift is that of self-consistent two-component PBE0, in a triple-zeta basis with spin–orbit core potentials on heavy atoms. A light degenerate radical has its first-order lowering instead, and a free F, Cl or Br atom has its hydride's shift plus that lowering (an atom's from the DFT code's built-in PBE atom)."}, "check_against_measurements": "This reaction counts as unchecked, as the check had too few cases like it. On 30 measured transition metals' bond enthalpies (nearly all to F, Cl or methyl, and none of them to Zr or Hf), ωB97M-V is off by a mean of 18 kJ/mol (4.8%), and passes the marks that were set beforehand.", "check_of_the_search": "Of 139 random reactions that were searched again, with 2.5 times the effort and other random starts, 0 of 263 species and 2 of 32 saddles came out over 4 kJ/mol lower. The largest fall in a barrier was 41 kJ/mol (13%). The reaction enthalpies moved by a mean of 0.1 kJ/mol (0.04%). That leaves out 1 whose repeat hadn't ended.", "doubts": ["Some of these results are doubtful; see the notes after them."], "products_less_reactants": {"enthalpy_at_298_K_kJ_per_mol": {"ωB97M-V": 239.1, "PBE0-D3(BJ)": 211.7, "r²SCAN-D4": 202.7, "ωB97M(2)": 232.5, "CCSD(T)": 241.1}, "its_parts_kJ_per_mol": {"ωB97M-V electronic energy": 245.2, "spin–orbit shift": -0.1, "PBE0-D3(BJ) zero-point energy": -7.8, "heating to 298 K": 1.8}, "ωB97M-V_Gibbs_energy_at_1_bar_kJ_per_mol": {"298 K": 174, "500 K": 129, "700 K": 85}, "D3(BJ)_dispersion's_part_of_PBE0's_value_kJ_per_mol": 28.5}, "the_broken_bond_in_PBE0-D3(BJ)": {"ligand": "tBu", "distances_Å": {"La–C": 2.483}, "bond_order": 0.72, "relaxed_force_constant_N_per_m": 125, "ligand's_intrinsic_charge_e": -0.3, "ligand's_Bader_charge_e": -0.56, "electronic_energy_to_part_the_unrelaxed_fragments_kJ_per_mol": 258, "their_relaxation_afterwards_kJ_per_mol": {"the rest": -5, "the ligand": -35}}, "ceilings_on_the_rate": {"method": "A rough ceiling, as no path was searched: the equilibrium constant, times the rate at which the two products would rejoin if every collision of hard spheres 5 Å across did so, and at most kT/h. A barrier to rejoining, a change of spin or the need to line up makes the real rate lower, perhaps by powers of ten. It's the forward rate alone, in the high-pressure limit, so a small molecule at a reactor's pressure can be far slower, and a surface far faster. The rates aren't checked against measurements, and an error of 10 kJ/mol changes one 8-fold at 300 °C. The methods share their entropies, whose error can be tenfold too, and isn't in the spread.", "200 °C": {"log10_of_the_rate_per_s": {"ωB97M-V": -5.2, "PBE0-D3(BJ)": -2.1, "r²SCAN-D4": -1.1, "ωB97M(2)": -4.4, "CCSD(T)": -5.4}, "spread_across_methods_in_powers_of_ten": 4.2, "in_ωB97M-V": {"set_by": "the products' parting", "ΔH_kJ_per_mol": 237, "log10_of_the_prefactor_of_exp(−ΔH/RT)_per_s": 21.0}}, "300 °C": {"log10_of_the_rate_per_s": {"ωB97M-V": -0.6, "PBE0-D3(BJ)": 1.9, "r²SCAN-D4": 2.7, "ωB97M(2)": 0.0, "CCSD(T)": -0.7}, "spread_across_methods_in_powers_of_ten": 3.5, "in_ωB97M-V": {"set_by": "the products' parting", "ΔH_kJ_per_mol": 236, "log10_of_the_prefactor_of_exp(−ΔH/RT)_per_s": 20.9}}, "400 °C": {"log10_of_the_rate_per_s": {"ωB97M-V": 2.6, "PBE0-D3(BJ)": 4.8, "r²SCAN-D4": 5.5, "ωB97M(2)": 3.1, "CCSD(T)": 2.5}, "spread_across_methods_in_powers_of_ten": 3.0, "in_ωB97M-V": {"set_by": "the products' parting", "ΔH_kJ_per_mol": 234, "log10_of_the_prefactor_of_exp(−ΔH/RT)_per_s": 20.8}}}, "species": [{"species": "LaCp2(tBu)", "name": "(tert-butyl)bis(cyclopentadienyl)lanthanum", "formula": "C14H19La", "spin": "singlet", "starts_relaxed": {"by the learned potential": 32, "by DFT, until clearly higher": 2}, "in_PBE0-D3(BJ)": {"bonds_to_the_centre": [{"ligand": "Cp", "count": 2, "binds": "by 5 of its 5 possible donor atoms", "distances_Å": {"La–C": [2.776, 2.791, 2.808, 2.822, 2.834]}, "sum_of_those_bonds'_orders": 1.1, "ligand's_intrinsic_charge_e": -0.37}, {"ligand": "tBu", "count": 1, "distances_Å": {"La–C": 2.483}, "bond_order": 0.72, "relaxed_force_constant_N_per_m": 125, "ligand's_intrinsic_charge_e": -0.3}], "angles_degrees": {"C–La–Cp": [107], "Cp–La–Cp": [123]}, "centre's_charge_e": {"intrinsic": 1.05, "Bader": 1.8}, "dipole_moment_D": 2.89, "highest_filled_level_eV": -5.12, "orbital_gap_eV": 3.84, "zero_point_energy_kJ_per_mol": 750.4, "entropy_at_298_K_J_per_mol_K": 535, "strongest_harmonic_infrared_bands_[cm⁻¹,km/mol]": [[782, 358], [1040, 61], [2862, 140], [2948, 130], [2968, 310]], "atoms_Å": "La 0.000 0.000 0.000; C -0.385 2.113 1.759; C 0.871 2.392 1.185; C 0.662 2.751 -0.160; C -0.723 2.696 -0.416; C -1.371 2.305 0.771; H -0.564 1.827 2.785; H 1.822 2.349 1.694; H 1.426 3.041 -0.866; H -1.207 2.944 -1.351; H -2.436 2.189 0.905; C -1.416 -1.241 2.040; C -0.552 -2.255 1.579; C -0.984 -2.641 0.296; C -2.115 -1.868 -0.035; C -2.385 -1.005 1.044; H -1.362 -0.750 3.000; H 0.283 -2.670 2.124; H -0.541 -3.412 -0.318; H -2.696 -1.948 -0.944; H -3.200 -0.299 1.106; C 3.106 -0.802 1.737; C 2.347 -0.682 0.439; C 2.247 -1.997 -0.302; C 2.959 0.334 -0.501; H 3.147 0.154 2.266; H 2.634 -1.524 2.410; H 4.148 -1.133 1.594; H 1.982 -2.829 0.352; H 1.482 -1.984 -1.110; H 3.178 -2.259 -0.828; H 2.278 0.623 -1.333; H 3.233 1.261 0.002; H 3.852 -0.052 -1.018"}}, {"species": "LaCp2", "name": "bis(cyclopentadienyl)lanthanum", "formula": "C10H10La", "spin": "doublet", "⟨S²⟩_in_ωB97M-V": 0.751, "starts_relaxed": {"by the learned potential": 32, "by DFT, until clearly higher": 2}, "in_PBE0-D3(BJ)": {"bonds_to_the_centre": [{"ligand": "Cp", "count": 1, "binds": "by 5 of its 5 possible donor atoms", "distances_Å": {"La–C": [2.745, 2.759, 2.76, 2.773, 2.783]}, "sum_of_those_bonds'_orders": 1.26, "ligand's_intrinsic_charge_e": -0.35}, {"ligand": "Cp", "count": 1, "binds": "by 5 of its 5 possible donor atoms", "distances_Å": {"La–C": [2.728, 2.752, 2.758, 2.793, 2.802]}, "sum_of_those_bonds'_orders": 1.25, "ligand's_intrinsic_charge_e": -0.35}], "angles_degrees": {"Cp–La–Cp": [129]}, "centre's_charge_e": {"intrinsic": 0.71, "Bader": 1.33}, "centre's_intrinsic_spin_population": 0.95, "dipole_moment_D": 2.79, "highest_filled_level_eV": -3.16, "orbital_gap_eV": 1.9, "zero_point_energy_kJ_per_mol": 436.6, "entropy_at_298_K_J_per_mol_K": 441, "strongest_harmonic_infrared_bands_[cm⁻¹,km/mol]": [[261, 32], [764, 126], [778, 149], [796, 33], [1033, 91]], "atoms_Å": "La 0.000 0.000 0.000; C 1.328 -2.401 0.289; C 1.629 -1.962 -1.016; C 0.455 -2.049 -1.793; C -0.576 -2.543 -0.972; C -0.040 -2.754 0.316; H 2.026 -2.481 1.109; H 2.596 -1.629 -1.365; H 0.362 -1.790 -2.837; H -1.592 -2.738 -1.283; H -0.574 -3.156 1.167; C 0.038 2.046 -1.839; C -0.129 2.722 -0.611; C 1.061 2.590 0.130; C 1.968 1.827 -0.629; C 1.338 1.495 -1.848; H -0.683 1.994 -2.641; H -1.011 3.268 -0.305; H 1.253 3.006 1.110; H 2.974 1.563 -0.339; H 1.782 0.935 -2.658"}}, {"species": "tBu", "name": "tert-butyl radical", "formula": "C4H9", "smiles": "C[C](C)C", "spin": "doublet", "⟨S²⟩_in_ωB97M-V": 0.754}], "notes_on_the_results": {"doubts": ["CCSD(T) is unsure for LaCp2, whose T1 diagnostic is 0.070."]}, "run_times": ["search over shapes, conformers and spins, with the learned potential OrbMol-v2, 3 runs (13 to 34 atoms): 9 to 355 s each on 4 vCPUs (AMD EPYC).", "PBE0-D3(BJ) relaxations and vibrations, in the DFT code, 2 runs (21 to 34 atoms): 525 to 972 s each on 16 vCPUs (AMD EPYC).", "single points in four functionals, with PBE0's charges and bond orders, in the DFT code, 2 runs (21 to 34 atoms): 377 to 394 s each on 16 vCPUs (AMD EPYC).", "PBE0-D3(BJ) relaxations and vibrations, in the DFT code (13 atoms): 42 s on 4 vCPUs (AMD EPYC).", "single points in four functionals, with PBE0's charges and bond orders, in the DFT code (13 atoms): 39 s on 4 vCPUs (AMD EPYC).", "PBE0 single points without and with spin–orbit coupling, in the DFT code (34 atoms): 46 s on 16 vCPUs (AMD EPYC).", "CCSD(T) in a triple-zeta basis, and MP2 in a quadruple-zeta one, in the DFT code (34 atoms): 95 s on one H200.", "PBE0 single points without and with spin–orbit coupling, in the DFT code (21 atoms): 123 s on 8 vCPUs (AMD EPYC).", "CCSD(T) in a triple-zeta basis, and MP2 in a quadruple-zeta one, in the DFT code (21 atoms): 235 s on one H100.", "PBE0 single points without and with spin–orbit coupling, in the DFT code (13 atoms): 26 s on 4 vCPUs (AMD EPYC).", "CCSD(T) in a triple-zeta basis, and MP2 in a quadruple-zeta one, in the DFT code (13 atoms): 83 s on 8 vCPUs (AMD EPYC).", "PBE0-D3(BJ) single points of the two unrelaxed fragments, in the DFT code (21 atoms): 40 s on 16 vCPUs (AMD EPYC)."]}